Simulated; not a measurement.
{"step": "CO* → C* + O*", "face": "MnP-type RhSi(011)", "about": "Part of a network of reactions for the thermal atomic layer deposition of RhSi on itself. The slab was cut from the crystal at rev-vdW-DF2's lattice (a = 5.570, b = 3.107, c = 6.393 Å), and is 7.0 Å thick, with its lowest 50% of atoms held and Si outermost. In rev-vdW-DF2 it had the lowest surface energy of 38 endings of 9 low-index faces that aren't polar, each in its smallest cell, at chemical potentials midway between those of the film's equilibria with its two neighbouring solids. In rev-vdW-DF2's tests of this slab with Cl, CO and an adatom, a finer k-mesh than the energies' moved an energy of adsorption by up to 0.02 eV (1.2%), and more held layers by 0.05 eV (3.8%), where the percentages are of those energies' mean size. The film is taken to be this form of the crystal, though it may grow in another, or be amorphous.", "method": "Plane-wave PAW DFT in our DFT code. rev-vdW-DF2 made the structures and vibrations, from starts that learned potentials proposed, and r²SCAN+rVV10, optB88-vdW and RPBE are single points on those structures. optB88-vdW is close kin to rev-vdW-DF2, so their agreement shows little, and RPBE has no dispersion, so it binds large fragments too weakly. A star marks what is adsorbed. Each fragment is alone in its cell on a clean face, where a film that grows is crowded and rough. Energies are electronic, with no zero-point energy unless they say so. The slab is Rh48Si48, with its lowest 48 atoms held, in a cell of 1.58 nm² by 22.5 Å, with a dipole correction. Its k-mesh is 2×2 shifted for structures and 2×2 shifted for energies, which are extrapolated from a Gaussian smearing of 0.2 eV. Each energy had a search for lower electronic states. rev-vdW-DF2's also tested for a magnet, and the other methods have spin only where it found one. Wavenumbers are with the slab held still, so by the reduced mass the stretch of a bond to one of its atoms is too low, by up to about half where that atom is much the lighter. Reactants and products are each at their lowest found, and apart, from runs that aren't among those timed here. Free molecules and solids were relaxed in rev-vdW-DF2 too, in cells and meshes of their own, and each method has one cutoff for them and the slab. Atoms count as bonded within 1.22 times the sum of their covalent radii plus 0.1 Å, and hollows of different stacking aren't told apart.", "search": "The learned potential PET-MAD began 18 scans and 40 guesses with the bonds half made, and refined the lowest, which it also tried at 24 other places. Another learned potential climbed from 32 copies of the lowest tops. DFT tried 2 of the lowest paths, and a lower one may exist. Moves between sites and conformers are taken to be faster than the step. One calculator jumped between all these structures, which is the likely cause of any warning on its trajectory's energy.", "known_errors": ["Against 15 barriers of small molecules on Ru, Rh, Ir and NiAl, derived from measurements (three are those of functionals that match molecular beams, one of them RPBE), the mean absolute error was 0.41 eV (46% of the mean size) in rev-vdW-DF2, 0.50 (55%) in r²SCAN+rVV10, 0.35 (39%) in optB88-vdW and 0.16 (18%) in RPBE. On average rev-vdW-DF2 put the 7 from the gas 0.56 eV (77%) too low, the 5 splittings on the surface 0.29 eV (31%) too low and the 3 recombinations 0.28 eV (22%) too high. In rev-vdW-DF2, 29 differences between them of over 0.2 eV (0.87 on average) were 58% off, and 86% had the right sign. So rev-vdW-DF2 missed our pass mark (0.2 eV and 25%, with differences under 50% off and 85% right in sign). RPBE met it. Trends between faces are barely tested. No measured case had a halogen, a precursor or a large ligand, or was on Mo or a silicide.", "A random 162 steps were searched again on PET-MAD alone, about three times as hard and from another seed. In rev-vdW-DF2 its top was over 0.1 eV lower (about 14% of a typical barrier) in 24, and that much higher in 11. Only 10 of the lower ones were converged saddles that lead to the products, and those were at most 0.5 eV lower.", "As a test of the program alone, VASP made r²SCAN+rVV10 single points on the same structures for 1099 steps of smaller fragments without spin. Its barriers differed from our DFT code's by a mean 0.004 eV (0.6% of their mean size), and by at most 0.03."], "outcome": "The top is a saddle that was converged on DFT's forces, with a negative curvature along its mode. DFT relaxations from its two sides gave the structures before and after it. Those could stop at 0.05 eV/Å, so either may be a shelf and no true minimum.", "top_above_the_reactants_eV": {"rev-vdW-DF2": 2.48, "r²SCAN+rVV10": 2.57, "optB88-vdW": 2.41, "RPBE": 2.48, "range": "0.16 eV, 6% of their mean size (0.16 eV without RPBE)"}, "top_above_the_free_molecule_eV": {"rev-vdW-DF2": 1.2, "r²SCAN+rVV10": 1.25, "optB88-vdW": 1.18, "RPBE": 1.67, "range": "0.49 eV, 37% of their mean size (0.07 eV without RPBE)", "signs": "agree"}, "reaction_energy_eV": {"rev-vdW-DF2": 1.58, "r²SCAN+rVV10": 1.52, "optB88-vdW": 1.5, "RPBE": 1.65, "range": "0.15 eV, 10% of their mean size (0.08 eV without RPBE)", "signs": "agree"}, "rates": {"about": "By transition-state theory, at kT/h over the highest in free energy of the top and the two sides, with no tunnelling, diffusion or count of equivalent paths. Where two fragments meet, a constant is per site, and is to be multiplied by both coverages. The adsorbate's atoms vibrate harmonically on a rigid slab, with imaginary modes and those under 50 cm⁻¹ raised to that, which understates the entropy of what is loosely bound.", "°C": [200, 300, 400], "forward": {"rev-vdW-DF2_zero_point_change_to_the_top_eV": -0.05, "rev-vdW-DF2_prefactor_over_the_top_at_300_°C_per_s": "1.6e+12", "log10_rate_constant_per_s": {"rev-vdW-DF2": [-13.8, -9.2, -6.0], "r²SCAN+rVV10": [-14.7, -10.0, -6.7], "optB88-vdW": [-13.0, -8.6, -5.5], "RPBE": [-13.7, -9.2, -6.0], "range": [1.7, 1.4, 1.2], "range_without_RPBE": [1.7, 1.4, 1.2]}}, "backward": {"rev-vdW-DF2_zero_point_change_to_the_top_eV": -0.01, "rev-vdW-DF2_prefactor_over_the_top_at_300_°C_per_s": "5.1e+12", "log10_rate_constant_per_s": {"rev-vdW-DF2": [3.2, 4.9, 6.1], "r²SCAN+rVV10": [1.7, 3.6, 5.0], "optB88-vdW": [3.1, 4.8, 6.0], "RPBE": [4.0, 5.5, 6.6], "range": [2.3, 1.9, 1.6], "range_without_RPBE": [1.5, 1.3, 1.1]}}, "from_the_gas": {"about": "Of an ideal gas that is trapped at every collision, and then either leaves or takes this step, on 15 sites a nm².", "collisions_per_site_and_s_at_10_Pa": [15000.0, 14000.0, 13000.0], "log10_chance_per_collision": {"rev-vdW-DF2": [-16.9, -14.5, -12.9], "r²SCAN+rVV10": [-17.4, -15.0, -13.2], "optB88-vdW": [-16.6, -14.3, -12.7], "RPBE": [-21.8, -18.7, -16.4], "range": [5.2, 4.4, 3.7], "range_without_RPBE": [0.8, 0.7, 0.5]}}}, "in_rev-vdW-DF2": {"apart": {"CO*": "C to 2 Rh", "C*": "C to 2 Rh and 2 Si", "O*": "O to 1 Rh and 1 Si"}, "along_the_path": {"before": {"eV_against_the_top_on_the_structures_mesh": -1.42, "parting_C1–O2_Å": 1.34, "bonded": "C to 2 Rh and 2 Si; O to 1 Si"}, "top": {"eV_against_the_top_on_the_structures_mesh": 0.0, "parting_C1–O2_Å": 2.26, "bonded": "C to 2 Rh and 2 Si; O to 1 Si"}, "after": {"eV_against_the_top_on_the_structures_mesh": -0.77, "parting_C1–O2_Å": 3.11, "bonded": "C to 2 Rh and 2 Si; O to 1 Rh and 1 Si"}}, "at_the_top": {"bonds_to_the_slab_Å": {"C1–Si(s)": [1.84, 2.08], "C1–Rh(s)": [1.95, 2.07], "O2–Si(s)": [1.58]}, "bader_charge_e": -2.42, "bader_charges_e": {"C1": -1.2, "O2": -1.22}, "work_function_eV": {"clean": 4.84, "with_it": 5.37}, "d_band_centre_of_the_bonded_atoms_when_clean_eV": -2.06, "largest_move_of_a_slab_atom_Å": 0.64, "wavenumbers_cm-1": "147i 125 377 514 613 812", "structure_Å": "C1 0.00 0.00 0.66; O2 -0.87 -1.48 2.11; Rh(s) 1.07 -0.53 -0.89; Rh(s) -1.54 0.44 -0.66; Si(s) -1.09 -1.77 0.57; Si(s) 0.46 1.75 0.31"}}, "notes": ["No barrier was sought between the gas and its adsorbed state."], "run_times": ["a search for a fragment's poses with the learned potential PET-MAD (98 atoms): 156 s on 16 vCPUs (AMD EPYC).", "a search for a step's saddles with the learned potential PET-MAD (98 atoms): 895 s on 16 vCPUs (AMD EPYC).", "rev-vdW-DF2 search for a saddle and its ends in our DFT code, with the learned potential PET-MAD choosing the steps (98 atoms): 736 s on 16 vCPUs (AMD EPYC).", "rev-vdW-DF2 relaxation of a slab in our DFT code (96 atoms): 34 s on 16 vCPUs (AMD EPYC).", "rev-vdW-DF2 single point on a slab in our DFT code, with a search for lower electronic states, 3 runs (96 to 98 atoms): 20 to 542 s each on 16 vCPUs (AMD EPYC, Intel Xeon).", "r²SCAN+rVV10 single point on a slab in our DFT code, with a search for lower electronic states, 2 runs (96 to 98 atoms): 98 to 165 s each on 16 vCPUs (AMD EPYC).", "optB88-vdW single point on a slab in our DFT code, with a search for lower electronic states, 2 runs (96 to 98 atoms): 34 to 82 s each on 16 vCPUs (AMD EPYC).", "RPBE single point on a slab in our DFT code, with a search for lower electronic states, 2 runs (96 to 98 atoms): 19 to 39 s each on 16 vCPUs (AMD EPYC).", "searches for saddles and their ends with a learned potential, and not DFT (98 atoms): 6 s on one shared H100.", "rev-vdW-DF2 force constants of an adsorbate by finite differences in our DFT code (98 atoms): 215 s on 16 vCPUs (AMD EPYC)."]}